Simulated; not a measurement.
{"what": "The least recoil energy that knocks H off a surface, as in sputtering and in the ion step of plasma atomic layer etching", "surface": "bare W(110), then modified (added H: 6 in the cell, or 7.1 per nm²)", "kick": "It's given to the H atom, along the outward normal.", "series": "Other records change the material, its ending, the modifier, its coverage, the kicked atoms or the angle.", "method": "Born–Oppenheimer molecular dynamics in plane-wave PAW DFT, with r²SCAN in VASP, a cutoff of 400 eV and no dipole correction. It has a shifted 2×2 mesh, Gaussian smearing of 0.2 eV, whose free energy it follows, and the PAW files H and W.", "search": "The kicked atoms are given one common velocity, and the rest start still, at 0 K. Velocity Verlet moves them on VASP's forces, with no thermostat and a time step that keeps each move under about 0.1 Å. As bonds stretch, the electrons are solved again from spin-polarised starts, and a lower state is taken. A trial near the threshold then goes back to about where that state became the lower. The energy that it still gains is added to the outward motion of the kicked atoms and their ligands. A trial ends once the leading atom has turned back, or has come clear, with whatever it carries, by 2.5 Å more than the covalent radii's sum and at least 4 Å, or by 0.8 Å less once it's over the whole slab and pulled by under 0.2 eV/Å. One that does neither in 1.6 ps or 700 steps, or that nears the slab's next image, counts as not leaving. One that is clear counts as leaving if it has energy to spare. That is its kinetic energy along the normal, less the binding that remains and the numerical drift of the total energy, of which a hot molecule, or one with atoms that weren't kicked, is charged only its rise's share. The binding comes from the slab and the fragment calculated apart, each neutral and as it stands. Kicks are tried until one that takes it off and one that doesn't lie within 6%. That assumes that a stronger kick never does less, which can fail where the atom runs into others or can take them with it. Where that seemed likely, a weaker kick was tried too.", "limits": "This is one site and one direction, and counts only the first flight. What leaves is taken to be neutral, and the electrons stay in their lowest state that was found. Their total spin is free to change, which a real flight may be too quick for, and would then cost more. There are no vibrations, which would spread the threshold, and no spin–orbit coupling, which would lower it for a heavy open-shell atom. It isn't the ion energy at which sputtering begins, since an ion passes on only part of its energy, and that has to be turned outwards.", "check_against_measurements": "Three thresholds in r²SCAN were checked against electron-beam damage. A threshold's largest part is the energy to free an atom, which was checked by 24 elements' cohesive energies, without zero-point or spin–orbit terms. In r²SCAN those are a mean of 0.36 eV (6%) off, and the differences between elements 0.51 eV (25%), of which 94% have the right sign. The three thresholds meet the marks that were set beforehand, but those differences miss theirs, of 20%, so a comparison between elemental solids is rough. Its bonds to other elements weren't checked.", "slab": "W₆₀H₆, over 85 Å². The slab was cut from the bulk crystal, with 5 atomic layers. The lowest 2 are held at the bulk's places. The modified layer is the lowest, in r²SCAN+rVV10 in our DFT code, of those that learned potentials proposed after 10,810 trial structures. A plasma leaves a layer that is less ordered, and often thicker. Its lattice is r²SCAN+rVV10's, from our DFT code. Its free atoms were relaxed in r²SCAN in VASP, to a largest force of 0.03 eV/Å.", "threshold_in_r²SCAN": {"eV": 3.17, "between_eV": [3.084, 3.254], "found": "as the middle of those two kicks, to within 2.7%", "the_H_leaves_just_above_it_as": "H", "ratio_to_the_frozen_removal_energy": 1.01}, "the_kicked_atoms": {"about": "In r²SCAN, before the kick. Bonds are judged by distance, up to 1.25 times the covalent radii's sum, but none is counted between a compound's cations, and only one for an H on a non-metal. Bader's charges scatter by about 0.1 e between like atoms.", "kicked_mass_Da": 1.0, "depth_of_the_H_under_the_highest_atom_Å": 0.0, "bonds_to_the_rest_Å": {"H–W": [1.91, 2.02, 2.07]}, "Bader_charges_e": {"the_kicked_H": -0.42, "mean_of_the_atoms_that_hold_it": {"W": 0.22}}}, "frozen_removal_energy": {"about": "The energy to take the kicked atoms far away with every atom frozen, theirs and the slab's, as single points on the r²SCAN structure. The slab and the free atoms are each neutral, and each the lowest that a few starting spins led to. The other methods start from r²SCAN's electronic states, and only rVV10 has long-range dispersion. Nothing relaxes, so it's more than a desorption energy.", "eV": {"r²SCAN": 3.14, "r²SCAN+rVV10": 3.18, "PBEsol": 3.2, "RPBE": 2.85}, "the_methods": "agree that it costs energy", "spread_eV": 0.35, "spread_%_of_r²SCAN's": 11.1, "moments_in_r²SCAN_μB": {"free H": 1, "the slab that is left": 0.04}}, "trials_in_r²SCAN": [{"kick_eV": 3.084, "outcome": "the H turned back", "after_fs": 45, "steps_calculated": 42, "highest_rise_Å": 2.48, "gained_by_changes_of_spin_state_eV": 0.01, "drift_of_the_total_energy_%_of_the_kick": -0.5}, {"kick_eV": 3.254, "outcome": "H leaves", "after_fs": 22, "steps_calculated": 34, "highest_rise_Å": 2.59, "kinetic_energy_along_the_normal_eV": 0.16, "binding_that_remains_eV": 0.09, "spare_eV": 0.08, "gained_by_changes_of_spin_state_eV": 0.01, "drift_of_the_total_energy_%_of_the_kick": -0.3}, {"kick_eV": 4.695, "outcome": "H leaves", "after_fs": 12, "steps_calculated": 33, "highest_rise_Å": 2.58, "kinetic_energy_along_the_normal_eV": 1.62, "binding_that_remains_eV": 0.09, "spare_eV": 1.54, "gained_by_changes_of_spin_state_eV": 0.01, "drift_of_the_total_energy_%_of_the_kick": -0.2}], "the_slowest_flight_that_left": {"about": "In r²SCAN, after the kick of 3.254 eV. The rise, the kinetic energy and the pull are along the normal, for the centre of mass of the kicked atoms with any ligands that hung on them, less any that have broken away. Their moment is that within the PAW spheres, which hold only part of it.", "columns": ["fs", "rise_Å", "kinetic_energy_eV", "the_cell's_potential_energy_eV", "pull_back_eV_per_Å", "moment_μB"], "rows": [[2.22, 0.54, 2.69, 0.56, 1.8, 0.0], [4.83, 1.06, 1.63, 1.62, 2.05, 0.0], [8.44, 1.58, 0.69, 2.53, 1.24, 0.22], [12.9, 2.01, 0.34, 2.87, 0.52, 0.32], [20.33, 2.51, 0.17, 3.04, 0.2, 0.36]], "hardest_pull_eV_per_Å": 2.1, "at_a_rise_of_Å": 0.89, "as_H_comes_clear": {"angle_from_the_normal_deg": 22, "kinetic_energy_of_its_sideways_motion_eV": 0.02, "kinetic_energy_of_the_slab_eV": 0.01, "largest_move_of_an_atom_of_the_slab_Å": 0.05}}, "least_energy_of_a_particle_that_could_give_the_kick": {"about": "By the kinematics of one elastic head-on collision, from the r²SCAN threshold. They hold only for one direct hit from behind the atom, as by an electron that has crossed a thin foil, and aren't thresholds for a plasma's ions.", "an_ion_eV": {"He": 4.93, "Ne": 17.5, "Ar": 33.0, "Kr": 67.5, "Xe": 105.0}, "an_electron_keV": 1.46}, "tests_of_the_method": {"The frozen removal energy in r²SCAN on a shifted 4×4 mesh": {"eV": 3.12, "difference_eV": -0.02, "difference_%": -0.7}}, "structure": {"about": "In Å, with atoms counted from 0.", "cell": [[10.485, 0.0, 0.0], [-3.813, 8.088, 0.0], [0.0, 0.0, 24.0]], "symbols": ["W", "W", "W", "W", "W", "W", "W", "W", "W", "W", "W", "W", "W", "W", "W", "W", "W", "W", "W", "W", "W", "W", "W", "W", "W", "W", "W", "W", "W", "W", "W", "W", "W", "W", "W", "W", "W", "W", "W", "W", "W", "W", "W", "W", "W", "W", "W", "W", "W", "W", "W", "W", "W", "W", "W", "W", "W", "W", "W", "W", "H", "H", "H", "H", "H", "H"], "positions": [[-0.477, 4.718, 2.0], [0.0, 7.414, 2.0], [1.43, 0.674, 2.0], [1.906, 3.37, 2.0], [2.383, 6.066, 2.0], [4.289, 2.022, 2.0], [4.766, 4.718, 2.0], [5.242, 7.414, 2.0], [6.672, 0.674, 2.0], [7.149, 3.37, 2.0], [-2.86, 6.066, 2.0], [-0.953, 2.022, 2.0], [0.953, 5.392, 4.235], [5.242, 0.0, 4.235], [2.86, 1.348, 4.235], [3.336, 4.044, 4.235], [3.813, 6.74, 4.235], [5.719, 2.696, 4.235], [6.196, 5.392, 4.235], [0.0, 0.0, 4.235], [8.102, 1.348, 4.235], [-1.906, 4.044, 4.235], [-1.43, 6.74, 4.235], [0.477, 2.696, 4.235], [2.381, 6.067, 6.472], [6.672, 0.674, 6.471], [4.29, 2.024, 6.469], [4.763, 4.717, 6.471], [5.243, 7.413, 6.467], [7.148, 3.371, 6.468], [-2.862, 6.066, 6.472], [1.43, 0.675, 6.469], [-0.954, 2.019, 6.466], [-0.476, 4.717, 6.465], [0.0, 7.415, 6.465], [1.903, 3.371, 6.47], [3.815, 6.738, 8.708], [8.103, 1.348, 8.701], [5.716, 2.709, 8.704], [6.19, 5.404, 8.705], [-0.002, 0.016, 8.708], [-1.9, 4.043, 8.702], [-1.433, 6.742, 8.701], [2.864, 1.354, 8.705], [0.469, 2.706, 8.698], [0.947, 5.405, 8.701], [5.229, 0.013, 8.703], [3.338, 4.047, 8.708], [5.242, 7.443, 10.891], [-0.969, 2.051, 10.881], [7.127, 3.384, 10.849], [-2.887, 6.088, 10.872], [1.384, 0.703, 10.853], [-0.472, 4.713, 10.851], [0.003, 7.441, 10.883], [4.287, 2.024, 10.903], [1.864, 3.414, 10.844], [2.372, 6.122, 10.849], [6.628, 0.733, 10.856], [4.748, 4.738, 10.927], [3.616, 3.46, 11.968], [-1.118, 6.153, 11.936], [4.11, 6.163, 11.995], [6.465, 4.767, 11.992], [-0.662, 8.841, 11.979], [-2.077, 0.79, 11.958]], "held_atoms": [0, 1, 2, 3, 4, 5, 6, 7, 8, 9, 10, 11, 12, 13, 14, 15, 16, 17, 18, 19, 20, 21, 22, 23], "kicked_atoms": [63], "direction_of_the_kick": [0, 0, 1], "moves_of_over_0.2_Å_by_the_end_of_the_trial_at_3.254_eV": {"H 63": [0.01, -0.37, 2.59]}}, "run_times": ["r²SCAN relaxation in VASP (66 atoms): 1,333 s on 32 vCPUs (AMD EPYC).", "single point in VASP (r²SCAN), 6 runs (65 to 66 atoms): 184 to 782 s each on 32 vCPUs (AMD EPYC, Intel Xeon).", "single points of a free atom or molecule in VASP, in several spin states (r²SCAN) (1 atoms): 19 s on 16 vCPUs (Intel Xeon).", "a leg of a r²SCAN trajectory in VASP, 4 runs (66 atoms): 716 to 4,588 s each on 32 vCPUs (AMD EPYC).", "single points in VASP (r²SCAN, r²SCAN+rVV10, PBEsol, RPBE), 2 runs (65 to 66 atoms): 303 to 363 s each on 32 vCPUs (AMD EPYC).", "single points of a free atom or molecule in VASP, in several spin states (r²SCAN, r²SCAN+rVV10, PBEsol, RPBE) (1 atoms): 44 s on 16 vCPUs (Intel Xeon).", "r²SCAN single point in VASP, with Bader's charges by critic2 (66 atoms): 281 s on 32 vCPUs (AMD EPYC)."]}